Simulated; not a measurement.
{"formula": "CaY2O4", "space_group": "Fd-3m", "property": "phonon spectrum", "method": {"name": "harmonic phonons by finite displacements in r²SCAN", "program": "The DFT code for the forces and phonopy 4.13 for the interpolation, with our own scripts for the force constants and sums", "known_error": "In our tests of r²SCAN on insulators without moments, the highest optical frequency at Γ, without any longitudinal shift, was typically 1.3% from the measured one (91 crystals) and the entropy at 298 K 1.2% (62), with nine in ten within about 6 and 4%, but one soft polar mode was 30% too low."}, "notes": ["The force constants are from frozen waves at 6 distinct wavevectors, on a superlattice that is at least 19 Å across.", "The LO–TO splitting is from Born charges and ε∞ found by perturbation theory with r²SCAN.", "The optical frequencies at Γ are without the shift of the longitudinal modes.", "The sums over the modes are given whether or not the crystal survives to each temperature, and leave out anharmonicity and thermal expansion.", "An instability between the calculated wavevectors could be missed, as could a weak one to a uniform strain.", "The Debye temperature is that of a Debye spectrum with the same mean frequency, and can lie far from the usual one, which rests on the sound waves.", "The dispersion's lines are in the reciprocal axes of the conventional cell, and run from Γ up to the wave that doubles the primitive cell. A point with * is interpolated, which is least sure for the lowest branches, and can make a real mode imaginary. At ζ = 0 the longitudinal modes have their shift for that direction.", "The remaining notes are on the crystal's structure and ground state.", "The gap in r²SCAN is typically 20 to 30% too narrow, by our tests."], "values": {"has_imaginary_modes": false, "highest_frequency_cm-1": 588, "optical_frequencies_at_gamma_cm-1": [94, 94, 94, 176, 176, 176, 191, 191, 209, 209, 209, 278, 278, 278, 297, 297, 297, 309, 309, 309, 339, 339, 339, 349, 354, 354, 401, 401, 401, 401, 401, 405, 405, 405, 491, 514, 514, 514, 560], "highest_longitudinal_frequency_at_gamma_cm-1": 588, "frequencies_at_zone_boundary_cm-1": {"L": [74, 74, 89, 119, 119, 151, 151, 160, 192, 192, 199, 219, 227, 227, 230, 264, 264, 288, 288, 296, 316, 327, 327, 346, 346, 349, 350, 350, 382, 382, 398, 411, 411, 419, 419, 421, 498, 504, 504, 516, 560, 572], "X": [85, 85, 114, 114, 156, 156, 172, 172, 180, 180, 207, 207, 214, 214, 256, 256, 278, 278, 286, 286, 335, 335, 338, 338, 346, 346, 357, 357, 368, 368, 408, 408, 409, 409, 429, 429, 507, 507, 515, 515, 548, 548]}, "dispersion_cm-1": {"(ζ, 0, 0)": {"ζ = 0": [0, 0, 0, 94, 94, 94, 176, 176, 176, 191, 191, 209, 209, 209, 278, 278, 292, 297, 297, 309, 309, 309, 339, 339, 339, 349, 354, 354, 369, 401, 401, 401, 401, 401, 405, 405, 491, 514, 514, 514, 560, 588], "ζ = 1/2": [62, 62, 103, 103, 108, 118, 161, 182, 187, 187, 192, 196, 196, 233, 274, 274, 274, 291, 291, 319, 319, 320, 324, 338, 344, 344, 351, 355, 381, 391, 394, 402, 402, 409, 409, 425, 494, 511, 511, 522, 549, 576], "ζ = 1": [85, 85, 114, 114, 156, 156, 172, 172, 180, 180, 207, 207, 214, 214, 256, 256, 278, 278, 286, 286, 335, 335, 338, 338, 346, 346, 357, 357, 368, 368, 408, 408, 409, 409, 429, 429, 507, 507, 515, 515, 548, 548]}, "(ζ, ζ, 0)": {"ζ = 0": [0, 0, 0, 94, 94, 94, 176, 176, 176, 191, 191, 209, 209, 209, 278, 278, 292, 297, 297, 309, 309, 309, 339, 339, 339, 349, 354, 354, 369, 401, 401, 401, 401, 401, 405, 405, 491, 514, 514, 514, 560, 588], "ζ = 1/2": [70, 92, 106, 113, 117, 150, 155, 158, 178, 186, 199, 203, 224, 240, 256, 260, 260, 289, 308, 308, 313, 314, 330, 332, 347, 348, 352, 354, 379, 382, 403, 406, 410, 413, 419, 424, 498, 501, 504, 532, 547, 571], "ζ = 1": [85, 85, 114, 114, 156, 156, 172, 172, 180, 180, 207, 207, 214, 214, 256, 256, 278, 278, 286, 286, 335, 335, 338, 338, 346, 346, 357, 357, 368, 368, 408, 408, 409, 409, 429, 429, 507, 507, 515, 515, 548, 548]}, "(ζ, ζ, ζ)": {"ζ = 0": [0, 0, 0, 94, 94, 94, 176, 176, 176, 191, 191, 209, 209, 209, 278, 278, 292, 297, 297, 309, 309, 309, 339, 339, 339, 349, 354, 354, 369, 401, 401, 401, 401, 401, 405, 405, 491, 514, 514, 514, 560, 588], "ζ = 1/4*": [47, 47, 91, 100, 111, 111, 168, 168, 182, 182, 195, 200, 221, 221, 273, 276, 276, 294, 294, 302, 317, 317, 332, 341, 341, 344, 354, 354, 386, 388, 388, 406, 406, 408, 412, 412, 492, 510, 510, 520, 556, 582], "ζ = 1/2": [74, 74, 89, 119, 119, 151, 151, 160, 192, 192, 199, 219, 227, 227, 230, 264, 264, 288, 288, 296, 316, 327, 327, 346, 346, 349, 350, 350, 382, 382, 398, 411, 411, 419, 419, 421, 498, 504, 504, 516, 560, 572]}}, "density_of_states": {"bin_width_cm-1": 40, "percent_of_modes": [0, 2, 8, 6, 9, 8, 7, 10, 16, 6, 14, 0, 7, 5, 2]}, "mean_frequency_cm-1": 308, "mean_frequency_by_element_cm-1": {"Ca": 220, "Y": 197, "O": 386}, "debye_temperature_of_the_mean_frequency_K": 591, "widest_gap_cm-1": 57, "branch_groups": [{"branches": 36, "range_cm-1": [0, 434], "kinetic_energy_percent": {"O": 51, "Y": 33, "Ca": 16}}, {"branches": 6, "range_cm-1": [491, 588], "kinetic_energy_percent": {"O": 93}}], "zero_point_energy_meV_per_atom": 57.3, "vibrational_free_energy_meV_per_atom": {"50 K": 57, "100 K": 56, "200 K": 47, "298 K": 30, "600 K": -61, "1000 K": -238}, "vibrational_entropy_J_per_K_mol_atoms": {"50 K": 1.0, "100 K": 4.4, "200 K": 13.0, "298 K": 20.5, "600 K": 36.1, "1000 K": 48.4}, "isochoric_heat_capacity_J_per_K_mol_atoms": {"50 K": 2.5, "100 K": 8.1, "200 K": 16.7, "298 K": 20.4, "600 K": 23.7, "1000 K": 24.5}, "isochoric_specific_heat_at_298_K_J_per_g_K": 0.507, "mean_on_site_force_constant_N_per_m": {"Ca": 130, "Y": 253, "O": 150}, "rms_displacement_along_one_axis_at_298_K_Å": {"Ca": 0.079, "Y": 0.07, "O": 0.08}, "rms_displacement_along_one_axis_at_0_K_Å": {"Ca": 0.047, "Y": 0.035, "O": 0.056}}, "structure": {"origin_choice": 2, "cell": {"a": 9.6}, "sites": [["Ca", "8a", 0.125, 0.125, 0.125], ["Y", "16d", 0.5, 0.5, 0.5], ["O", "32e", 0.263, 0.263, 0.263]], "relaxed_in": "r²SCAN", "starting_structure": "a calculated one from the Materials Project"}, "ground_state": {"method": "r²SCAN", "program": "dft", "energy_above_hull_meV_per_atom": 57, "magnetic_order": "none"}, "notes_on_the_results": {"notes": ["The zone's boundary is listed only where a wave doubles the cell. The softest mode there has 74% of its kinetic energy on Y and 20% on O, and moves the atoms mostly across the wavevector."]}, "run_times": {"this_property": ["r²SCAN single point, 5 runs (14 atoms, 4×4×4 k-mesh): 8 to 23 s each on 4 vCPUs (AMD EPYC), summing to 80 s.", "r²SCAN single point, 24 runs: from 15 s (28 atoms, 32 k-points) to 37 s (56 atoms, 16 k-points) on 16 vCPUs (AMD EPYC), summing to 9.1 min.", "r²SCAN DFPT permittivity and Born charges with their ground state (14 atoms, 4×4×4 k-mesh, further k-points of its own for the field's response): 5 s on 16 vCPUs (AMD EPYC).", "phonopy, phonon spectrum and thermal properties from given force constants (14 atoms): 3 s on 4 vCPUs (AMD EPYC).", "phonopy, phonon density of states from given force constants (14 atoms): 2 s on 4 vCPUs (AMD EPYC).", "phonopy, phonon dispersion from given force constants (14 atoms): 2 s on 4 vCPUs (AMD EPYC).", "Together these used 2.6 vCPU-hours."]}}